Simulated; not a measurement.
{"step": "SiI4* → SiI3* + I*", "face": "C54-TiSi₂(111)", "about": "Part of a network of reactions for the thermal atomic layer deposition of TiSi2 on itself. The slab was cut from the crystal at rev-vdW-DF2's lattice (a = 4.805, b = 8.267, c = 8.541 Å), and is 6.9 Å thick, with its lowest 42% of atoms held and Si outermost. In rev-vdW-DF2 it had the lowest surface energy of 26 endings of 9 low-index faces that aren't polar, each in its smallest cell, at chemical potentials midway between those of the film's equilibria with its two neighbouring solids. In rev-vdW-DF2's tests of this slab with Cl, CO and an adatom, a finer k-mesh than the energies' moved an energy of adsorption by up to 0.01 eV (1.1%), a wider cell (where the site was the same) by 0.006 eV (0.5%), and more held layers by 0.04 eV (3.5%), where the percentages are of those energies' mean size. The film is taken to be this form of the crystal, though it may grow in another, or be amorphous.", "method": "Plane-wave PAW DFT in our DFT code. rev-vdW-DF2 made the structures and vibrations, from starts that learned potentials proposed, and r²SCAN+rVV10, optB88-vdW and RPBE are single points on those structures. optB88-vdW is close kin to rev-vdW-DF2, so their agreement shows little, and RPBE has no dispersion, so it binds large fragments too weakly. A star marks what is adsorbed. Each fragment is alone in its cell on a clean face, where a film that grows is crowded and rough. Energies are electronic, with no zero-point energy unless they say so. The slab is Ti24Si48, with its lowest 30 atoms held, in a cell of 1.36 nm² by 25 Å, with a dipole correction. Its k-mesh is 2×2 shifted for structures and 3×3 for energies, which are extrapolated from a Gaussian smearing of 0.2 eV. Each energy had a search for lower electronic states. rev-vdW-DF2's also tested for a magnet, and the other methods have spin only where it found one. Wavenumbers are with the slab held still, so by the reduced mass the stretch of a bond to one of its atoms is too low, by up to about half where that atom is much the lighter. Reactants and products are each at their lowest found, and apart, from runs that aren't among those timed here. For a metal complex that any cycle doses, a whole silane, H2, O2, O3 and N2O, that is only among the forms in which it lands from the gas. Free molecules and solids were relaxed in rev-vdW-DF2 too, in cells and meshes of their own, and each method has one cutoff for them and the slab. Atoms count as bonded within 1.22 times the sum of their covalent radii plus 0.1 Å, and hollows of different stacking aren't told apart.", "search": "The learned potential PET-MAD began 18 scans and 40 guesses with the bonds half made, and refined the lowest, which it also tried at 24 other places. Another learned potential climbed from 32 copies of the lowest tops. DFT tried 3 of the lowest paths, and a lower one may exist. Moves between sites and conformers are taken to be faster than the step. One calculator jumped between all these structures, which is the likely cause of any warning on its trajectory's energy.", "known_errors": ["Against 15 barriers of small molecules on Ru, Rh, Ir and NiAl, derived from measurements (three are those of functionals that match molecular beams, one of them RPBE), the mean absolute error was 0.41 eV (46% of the mean size) in rev-vdW-DF2, 0.50 (55%) in r²SCAN+rVV10, 0.35 (39%) in optB88-vdW and 0.16 (18%) in RPBE. On average rev-vdW-DF2 put the 7 from the gas 0.56 eV (77%) too low, the 5 splittings on the surface 0.29 eV (31%) too low and the 3 recombinations 0.28 eV (22%) too high. In rev-vdW-DF2, 29 differences between them of over 0.2 eV (0.87 on average) were 58% off, and 86% had the right sign. So rev-vdW-DF2 missed our pass mark (0.2 eV and 25%, with differences under 50% off and 85% right in sign). RPBE met it. Trends between faces are barely tested. No measured case had a halogen, a precursor or a large ligand, or was on Mo or a silicide.", "A random 162 steps were searched again on PET-MAD alone, about three times as hard and from another seed. In rev-vdW-DF2 its top was over 0.1 eV lower (about 14% of a typical barrier) in 24, and that much higher in 11. Only 10 of the lower ones were converged saddles that lead to the products, and those were at most 0.5 eV lower.", "As a test of the program alone, VASP made r²SCAN+rVV10 single points on the same structures for 1099 steps of smaller fragments without spin. Its barriers differed from our DFT code's by a mean 0.004 eV (0.6% of their mean size), and by at most 0.03."], "outcome": "The top is a saddle that was converged on DFT's forces, with a negative curvature along its mode. DFT relaxations from its two sides gave the structures before and after it. Those could stop at 0.05 eV/Å, so either may be a shelf and no true minimum. The saddle's mode hardly changes the reacting Si–I distance, so it's mainly another motion, such as a turn, a slide or an approach to the slab.", "top_above_the_reactants_eV": {"rev-vdW-DF2": 0.08, "r²SCAN+rVV10": 0.18, "optB88-vdW": 0.09, "RPBE": 0.22, "range": "0.14 eV, 98% of their mean size (0.10 eV without RPBE)"}, "top_above_the_free_molecule_eV": {"rev-vdW-DF2": -0.72, "r²SCAN+rVV10": -0.55, "optB88-vdW": -0.79, "RPBE": 0.58, "range": "1.37 eV, 208% of their mean size (0.24 eV without RPBE)", "signs": "differ, but only by RPBE's"}, "reaction_energy_eV": {"rev-vdW-DF2": -1.3, "r²SCAN+rVV10": -1.25, "optB88-vdW": -1.23, "RPBE": -1.01, "range": "0.29 eV, 24% of their mean size (0.07 eV without RPBE)", "signs": "agree"}, "rates": {"about": "By transition-state theory, at kT/h over the highest in free energy of the top and the two sides, with no tunnelling, diffusion or count of equivalent paths. Where two fragments meet, a constant is per site, and is to be multiplied by both coverages. The adsorbate's atoms vibrate harmonically on a rigid slab, with imaginary modes and those under 50 cm⁻¹ raised to that, which understates the entropy of what is loosely bound.", "°C": [200, 300, 400], "forward": {"rev-vdW-DF2_zero_point_change_to_the_top_eV": -0.02, "rev-vdW-DF2_prefactor_over_the_top_at_300_°C_per_s": "4.8e+12", "log10_rate_constant_per_s": {"rev-vdW-DF2": [12.0, 12.1, 12.2], "r²SCAN+rVV10": [10.9, 11.2, 11.4], "optB88-vdW": [11.8, 12.0, 12.1], "RPBE": [10.5, 10.9, 11.1], "range": [1.5, 1.2, 1.1], "range_without_RPBE": [1.1, 0.9, 0.8]}}, "backward": {"rev-vdW-DF2_zero_point_change_to_the_top_eV": 0.0, "rev-vdW-DF2_prefactor_over_the_top_at_300_°C_per_s": "2.8e+12", "log10_rate_constant_per_s": {"rev-vdW-DF2": [-2.3, 0.3, 2.1], "r²SCAN+rVV10": [-2.8, -0.2, 1.7], "optB88-vdW": [-1.6, 0.8, 2.5], "RPBE": [-0.7, 1.6, 3.2], "range": [2.1, 1.8, 1.5], "range_without_RPBE": [1.2, 1.0, 0.8]}}, "from_the_gas": {"about": "Of an ideal gas that is trapped at every collision, and then either leaves or takes this step, on 15 sites a nm².", "collisions_per_site_and_s_at_10_Pa": [3500.0, 3200.0, 2900.0], "log10_chance_per_collision": {"rev-vdW-DF2": [0.0, 0.0, 0.0], "r²SCAN+rVV10": [0.0, -0.2, -0.5], "optB88-vdW": [0.0, 0.0, 0.0], "RPBE": [-11.0, -9.7, -8.8], "range": [11.0, 9.7, 8.8], "range_without_RPBE": [0.0, 0.2, 0.5]}}}, "in_rev-vdW-DF2": {"apart": {"SiI4*": "I to 1 Ti", "I*": "I to 1 Si and 1 Ti", "SiI3*": "I to 1 Si; Si to 1 Si and 1 Ti"}, "along_the_path": {"before": {"eV_against_the_top_on_the_structures_mesh": -0.06, "parting_Si2–I4_Å": 2.58, "bonded": "I to 1 Ti"}, "top": {"eV_against_the_top_on_the_structures_mesh": 0.0, "parting_Si2–I4_Å": 2.65, "bonded": "I to 1 Ti"}, "after": {"eV_against_the_top_on_the_structures_mesh": -1.37, "parting_Si2–I4_Å": 5.62, "bonded": "Si to 1 Si and 1 Ti; I to 1 Si and 1 Ti"}}, "at_the_top": {"bonds_to_the_slab_Å": {"I4–Ti(s)": [3.02]}, "own_bonds_Å": {"I1–Si2": 2.49, "Si2–I3": 2.5, "Si2–I4": 2.65, "Si2–I5": 2.6}, "bader_charge_e": -0.26, "bader_charges_e": {"I1": -0.37, "Si2": 1.08, "I3": -0.37, "I4": -0.3, "I5": -0.3}, "work_function_eV": {"clean": 4.68, "with_it": 4.63}, "d_band_centre_of_the_bonded_atoms_when_clean_eV": 1.13, "largest_move_of_a_slab_atom_Å": 0.15, "wavenumbers_cm-1": "14i 15 21 27 29 40 44 57 63 64 77 89 274 319 361", "structure_Å": "I1 0.00 0.00 5.72; Si2 -0.63 -0.24 3.33; I3 -2.74 -1.56 3.03; I4 1.32 -1.54 2.10; I5 -1.01 2.08 2.23; Ti(s) 0.85 -1.35 -0.88"}}, "notes": ["SiI4* is taken as it lands from the gas, with no full bond from its Si to the slab. A form with one may be much lower, and may be the one in which it lands on another face.", "In RPBE the reactant lies above the free molecule at this structure, so that method's rates here mean little."], "run_times": ["a search for a fragment's poses with the learned potential PET-MAD (77 atoms): 484 s on 16 vCPUs (AMD EPYC).", "a search for a step's saddles with the learned potential PET-MAD (77 atoms): 1,072 s on 16 vCPUs (AMD EPYC).", "rev-vdW-DF2 search for a saddle and its ends in our DFT code, with the learned potential PET-MAD choosing the steps, 2 runs (77 atoms): 1,057 to 1,251 s each on 16 vCPUs (AMD EPYC).", "rev-vdW-DF2 relaxation of a slab in our DFT code (72 atoms): 25 s on 16 vCPUs (AMD EPYC).", "rev-vdW-DF2 single point on a slab in our DFT code, with a search for lower electronic states, 3 runs (72 to 77 atoms): 14 to 272 s each on 16 vCPUs (AMD EPYC).", "r²SCAN+rVV10 single point on a slab in our DFT code, with a search for lower electronic states, 2 runs (72 to 77 atoms): 85 to 152 s each on 16 vCPUs (AMD EPYC).", "optB88-vdW single point on a slab in our DFT code, with a search for lower electronic states, 2 runs (72 to 77 atoms): 27 to 47 s each on 16 vCPUs (AMD EPYC).", "RPBE single point on a slab in our DFT code, with a search for lower electronic states, 2 runs (72 to 77 atoms): 19 to 58 s each on 16 vCPUs (AMD EPYC).", "searches for saddles and their ends with a learned potential, and not DFT (77 atoms): 21 s on one shared H100.", "rev-vdW-DF2 force constants of an adsorbate by finite differences in our DFT code (77 atoms): 449 s on 16 vCPUs (AMD EPYC)."]}